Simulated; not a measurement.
{"formula": "FeNiPt", "space_group": "Cc", "property": "band gap", "method": {"name": "HSE06, without phonons or spin–orbit coupling", "program": "dft", "known_error": "In our tests HSE06 closed several narrow gaps, of up to 0.3 eV, and an optical one of 0.75 eV. A zero can also be false where the real crystal has a lower symmetry."}, "notes": ["The remaining notes are on the crystal's structure and ground state.", "r²SCAN puts the magnetic metals Cr, Fe and Co too low in energy beside many of their compounds, so one that has been made can seem unstable, most of all where that element is among its competing phases.", "r²SCAN can give a metal moments that are too large, or that the real one lacks, and can choose the wrong order."], "structure": {"cell": {"a": 7.785, "b": 4.572, "c": 5.207, "beta": 123.77}, "sites": [["Fe", "4a", 0, 0.0996, 0], ["Ni", "4a", 0.172, 0.4046, 0.4979], ["Pt", "4a", 0.3363, 0.0979, 0.9954]], "relaxed_in": "r²SCAN", "starting_structure": "a calculated one from the Alexandria database"}, "values": {"band_gap_eV": 0.0}, "ground_state": {"method": "r²SCAN", "program": "dft", "energy_above_hull_meV_per_atom": 81, "band_gap_eV": 0.0, "band_gap_with_spin_orbit_eV": 0.0, "magnetic_order": "ferromagnetic"}, "notes_on_the_results": {"notes": ["Neither spin has a gap at the Fermi level in HSE06."]}, "run_times": {"this_property": ["HSE06 single point with band energies (6 atoms, 180 k-points, bands at 10 k-points, spin-polarised): 86 s on 16 vCPUs (Intel Xeon).", "HSE06 single point (6 atoms, 180 k-points, spin-polarised): 65 s on 16 vCPUs (Intel Xeon).", "Together these used 40 vCPU-minutes."]}}